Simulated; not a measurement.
{"material": "amorphous Al₀.₇Be₀.₃O₁.₃₅ on 4H-SiC", "family": "amorphous insulators on GaN and silicon carbide", "design": {"channel": "4H-SiC", "host": "Al", "guest": "Be", "share": 0.3, "nitrogen": 0}, "what": "one cell of amorphous Al₀.₇Be₀.₃O₁.₃₅", "formula": "Al40Be17O77", "method": "Quenched from the melt with the learned potential PET-MAD, which also gave the vibrations, and relaxed with its cell in r²SCAN (our DFT code). The gap with vibrations is from one snapshot, so its difference from the gap at rest is noisy. A gap is at Γ. It passes over one filled level for every 20 anions, and up to as many empty ones that are spread over fewer than ten atoms. Our DFT code is version 0.2.0, and VASP is version 6.6.1, in our patched build r10. PET-MAD gives forces in two ways, as the gradient of its energy and by a quicker direct prediction, which needn't agree with it. This cell was quenched with the gradient, and the glasses in the method's own check against measurements with the direct forces. The optical permittivity is from r²SCAN in VASP.", "check_against_measurements": {"summary": "Barriers for holes were compared with 18 photoemission values from three groups, mostly of simple oxides on GaN. A change of insulator within one group's values was 0.63 eV off, against 1.03 eV for predicting no change, but among the metal oxides alone it was hardly better than predicting no change. Barriers for electrons failed the same check (1.6 eV off, no better than no change), and oxynitrides, the interface's own dipole and the other properties are unchecked.", "properties": {"barrier for holes": {"bar": "missed, with an error in a change of 0.63 eV, where 0.5 was allowed and predicting no change gives 1.03", "least_change_taken_as_resolved": "0.65 eV"}}, "failed": {"barrier for electrons": "an error in a change of 1.63 eV, against a bar of 0.50 and 1.60 for predicting no change"}}, "known_limit": "Against 12 measured cases on GaN and SiC, ten of this method's conduction edges were within about 0.8 eV, as often high as low. MgO's was about 3 eV too low, and that of an oxide of Al and Ti 1.5 eV too high. So a change in the barrier for electrons between insulators was no better than predicting none.", "caveats": ["By our own rule, a cell is partly crystallised if its cations' strongest Bragg peak is over half a perfect crystal's. Glassy ones have 0.15 to 0.4 of it, and some lie between.", "The hybrid's gaps of these glasses can miss those of real films by about 2 eV either way. Silica's is 9.9 eV against a measured 8.9 (Afanas'ev and Stesmans, 2000), and MgO's barriers on GaN are 2.3 eV for holes and 0.1 for electrons, against a measured 1.2 and 2.8 (Supardan and colleagues, 2019)."], "quench_ps": 14.4, "partly_crystallised": false, "density_g_cm3": 2.734, "optical_permittivity_zz": 2.616, "gap_ev": {"r2scan": 4.471, "hse06": 5.58, "dielectric_dependent_pbe0": 7.651, "dielectric_dependent_pbe0_with_vibrations": 7.224}, "cations": {"Al": {"anions_around": 4.3, "median_bond_angstrom": 1.791}, "Be": {"anions_around": 3.353, "median_bond_angstrom": 1.582}}, "largest_force_left_ev_angstrom": 0.02, "structure_from_learned_potential": {"lattice_angstrom": [[11.447, 0.0, 0.0], [0.0, 11.447, 0.0], [0.0, 0.0, 11.447]], "sites_fractional": [["O", 0.9427, 0.9997, 0.5494], ["O", 0.2761, 0.9874, 0.9374], ["O", 0.0786, 0.0704, 0.3508], ["Be", 0.1452, 0.7284, 0.9162], ["O", 0.5141, 0.9825, 0.3484], ["Al", 0.5787, 0.6001, 0.0736], ["Al", 0.8409, 0.5437, 0.6415], ["O", 0.484, 0.5714, 0.1983], ["O", 0.4983, 0.3894, 0.883], ["O", 0.764, 0.8934, 0.7079], ["O", 0.9171, 0.7582, 0.1639], ["Al", 0.4668, 0.9082, 0.2087], ["Al", 0.6605, 0.1415, 0.5117], ["O", 0.032, 0.718, 0.839], ["Al", 0.314, 0.0953, 0.0501], ["Al", 0.1395, 0.0011, 0.8528], ["O", 0.3932, 0.8113, 0.0665], ["Al", 0.5897, 0.1015, 0.1055], ["O", 0.1276, 0.3391, 0.0504], ["Al", 0.0324, 0.2228, 0.3585], ["Al", 0.898, 0.7675, 0.3211], ["O", 0.7481, 0.1367, 0.6417], ["O", 0.8473, 0.5461, 0.7988], ["O", 0.0908, 0.9349, 0.1838], ["O", 0.5112, 0.6289, 0.9355], ["Al", 0.3546, 0.8493, 0.9202], ["O", 0.3368, 0.2305, 0.9735], ["O", 0.0519, 0.7507, 0.3566], ["Be", 0.998, 0.1808, 0.8221], ["O", 0.7415, 0.0528, 0.8697], ["O", 0.4425, 0.0524, 0.1198], ["O", 0.2843, 0.4662, 0.8942], ["Al", 0.0986, 0.9957, 0.5808], ["Be", 0.7083, 0.9258, 0.8301], ["Be", 0.4505, 0.519, 0.5894], ["O", 0.7135, 0.0122, 0.4486], ["O", 0.2634, 0.6477, 0.2326], ["O", 0.9418, 0.0578, 0.7788], ["Be", 0.061, 0.79, 0.7235], ["Al", 0.9913, 0.2719, 0.0616], ["Be", 0.7553, 0.6477, 0.4334], ["Be", 0.3483, 0.5466, 0.1914], ["Al", 0.144, 0.3773, 0.2086], ["O", 0.9478, 0.294, 0.7522], ["O", 0.1563, 0.3562, 0.6853], ["Al", 0.2083, 0.0065, 0.2749], ["Al", 0.7097, 0.8529, 0.0541], ["O", 0.7631, 0.4255, 0.594], ["O", 0.6427, 0.5525, 0.4093], ["O", 0.3319, 0.7497, 0.6163], ["O", 0.1728, 0.1238, 0.5914], ["O", 0.1738, 0.8893, 0.4952], ["Al", 0.6536, 0.4177, 0.494], ["O", 0.3077, 0.0937, 0.3713], ["Al", 0.2094, 0.2136, 0.7031], ["O", 0.1412, 0.7603, 0.0481], ["Al", 0.7899, 0.4275, 0.1157], ["Al", 0.262, 0.7803, 0.1472], ["Al", 0.708, 0.1822, 0.7869], ["O", 0.7797, 0.6663, 0.5746], ["O", 0.4025, 0.5611, 0.7098], ["O", 0.0723, 0.5026, 0.2747], ["Al", 0.9164, 0.498, 0.2845], ["O", 0.8726, 0.5489, 0.1416], ["O", 0.2929, 0.4319, 0.1506], ["O", 0.1381, 0.154, 0.8262], ["Al", 0.0084, 0.8563, 0.077], ["O", 0.2681, 0.7345, 0.856], ["O", 0.037, 0.9444, 0.9489], ["O", 0.5598, 0.2022, 0.7551], ["Al", 0.7576, 0.2455, 0.3014], ["Al", 0.6233, 0.8755, 0.3957], ["O", 0.3575, 0.2442, 0.7318], ["O", 0.956, 0.1634, 0.9643], ["Al", 0.6952, 0.774, 0.6347], ["Be", 0.2921, 0.6672, 0.7283], ["O", 0.5139, 0.3969, 0.5739], ["Be", 0.9719, 0.5966, 0.8355], ["O", 0.2302, 0.1288, 0.1724], ["Be", 0.0118, 0.9807, 0.2765], ["O", 0.9994, 0.3026, 0.4813], ["Be", 0.5601, 0.7556, 0.8498], ["O", 0.035, 0.4818, 0.8691], ["Al", 0.5198, 0.6281, 0.3468], ["Al", 0.1649, 0.4704, 0.789], ["Al", 0.6279, 0.3442, 0.9521], ["O", 0.1247, 0.9159, 0.7218], ["O", 0.1875, 0.6325, 0.4761], ["O", 0.5823, 0.7201, 0.7204], ["O", 0.8737, 0.6114, 0.3713], ["Be", 0.3132, 0.6552, 0.5144], ["O", 0.4582, 0.8605, 0.8104], ["O", 0.8482, 0.9192, 0.0345], ["O", 0.1827, 0.5927, 0.7018], ["O", 0.6979, 0.6997, 0.098], ["Al", 0.8863, 0.3988, 0.8534], ["Al", 0.4717, 0.8284, 0.6544], ["O", 0.3063, 0.8898, 0.2482], ["Al", 0.4774, 0.2583, 0.6359], ["Al", 0.4513, 0.2378, 0.8659], ["O", 0.5271, 0.7758, 0.3046], ["Al", 0.8475, 0.0182, 0.6685], ["O", 0.6822, 0.1928, 0.1829], ["O", 0.8796, 0.3664, 0.011], ["Be", 0.8278, 0.6692, 0.1274], ["O", 0.8736, 0.1622, 0.354], ["Be", 0.0897, 0.6099, 0.6012], ["O", 0.1882, 0.293, 0.3284], ["O", 0.4231, 0.5918, 0.4707], ["O", 0.9901, 0.5115, 0.6103], ["O", 0.8026, 0.3885, 0.2647], ["O", 0.5866, 0.8379, 0.5436], ["O", 0.7473, 0.779, 0.3783], ["O", 0.6727, 0.2735, 0.4297], ["O", 0.7403, 0.3194, 0.8509], ["O", 0.6584, 0.8333, 0.9102], ["Al", 0.4297, 0.5231, 0.8538], ["Al", 0.8628, 0.0257, 0.4179], ["Al", 0.0117, 0.3568, 0.6174], ["O", 0.0021, 0.2883, 0.2141], ["Al", 0.1414, 0.6293, 0.3288], ["Be", 0.2828, 0.8709, 0.5681], ["O", 0.0374, 0.7395, 0.6026], ["Be", 0.0989, 0.7729, 0.4852], ["O", 0.3892, 0.9488, 0.5763], ["O", 0.9023, 0.9246, 0.3167], ["O", 0.5063, 0.1501, 0.5306], ["O", 0.6202, 0.9446, 0.1361], ["O", 0.5686, 0.2016, 0.9798], ["O", 0.6529, 0.4568, 0.0549], ["Al", 0.8978, 0.0245, 0.9308], ["Al", 0.2699, 0.3663, 0.0113], ["Al", 0.4208, 0.041, 0.4557], ["Be", 0.2643, 0.1932, 0.2941]]}, "structure_after_r2scan": {"lattice_angstrom": [[11.639, -0.141, -0.078], [-0.141, 11.456, 0.178], [-0.078, 0.178, 11.228]], "sites_fractional": [["O", 0.9406, 0.9997, 0.5511], ["O", 0.2745, 0.9873, 0.9354], ["O", 0.0817, 0.0714, 0.3557], ["Be", 0.1447, 0.7285, 0.92], ["O", 0.5142, 0.9825, 0.3445], ["Al", 0.5811, 0.5961, 0.0749], ["Al", 0.843, 0.5458, 0.638], ["O", 0.4831, 0.5694, 0.198], ["O", 0.5015, 0.3899, 0.8772], ["O", 0.762, 0.8935, 0.7097], ["O", 0.9176, 0.7582, 0.164], ["Al", 0.4649, 0.9071, 0.2055], ["Al", 0.6611, 0.1399, 0.5092], ["O", 0.0325, 0.7173, 0.8424], ["Al", 0.3146, 0.0941, 0.0497], ["Al", 0.1361, 0.0018, 0.8527], ["O", 0.3928, 0.8134, 0.0677], ["Al", 0.5898, 0.1013, 0.1066], ["O", 0.1296, 0.3376, 0.0502], ["Al", 0.0348, 0.2221, 0.3629], ["Al", 0.8979, 0.7674, 0.3223], ["O", 0.7476, 0.1362, 0.6412], ["O", 0.852, 0.5449, 0.798], ["O", 0.0905, 0.9369, 0.1894], ["O", 0.509, 0.6273, 0.9369], ["Al", 0.3533, 0.8523, 0.9181], ["O", 0.3394, 0.2321, 0.9737], ["O", 0.0522, 0.7458, 0.3553], ["Be", 0.9987, 0.1814, 0.8236], ["O", 0.7411, 0.0533, 0.8699], ["O", 0.4432, 0.0507, 0.1165], ["O", 0.2878, 0.4646, 0.896], ["Al", 0.0972, 0.9986, 0.5743], ["Be", 0.707, 0.9265, 0.8318], ["Be", 0.4508, 0.5151, 0.5865], ["O", 0.7121, 0.0124, 0.4456], ["O", 0.2663, 0.6451, 0.2361], ["O", 0.9408, 0.0597, 0.7809], ["Be", 0.0593, 0.791, 0.7235], ["Al", 0.9926, 0.2726, 0.0626], ["Be", 0.7507, 0.6498, 0.4309], ["Be", 0.3488, 0.546, 0.1935], ["Al", 0.1423, 0.3797, 0.2101], ["O", 0.9475, 0.2948, 0.7528], ["O", 0.156, 0.3584, 0.6877], ["Al", 0.2095, 0.0036, 0.2796], ["Al", 0.707, 0.8542, 0.0589], ["O", 0.763, 0.4285, 0.5916], ["O", 0.6397, 0.5552, 0.4076], ["O", 0.3309, 0.7493, 0.615], ["O", 0.1709, 0.127, 0.5902], ["O", 0.1739, 0.8926, 0.4919], ["Al", 0.6534, 0.4176, 0.4912], ["O", 0.3093, 0.0935, 0.3728], ["Al", 0.2093, 0.2163, 0.702], ["O", 0.1423, 0.7622, 0.0534], ["Al", 0.7934, 0.4283, 0.1122], ["Al", 0.2649, 0.7794, 0.1497], ["Al", 0.7055, 0.1826, 0.7858], ["O", 0.777, 0.6694, 0.5757], ["O", 0.4004, 0.5572, 0.7045], ["O", 0.0708, 0.5035, 0.2746], ["Al", 0.917, 0.5027, 0.284], ["O", 0.8755, 0.5513, 0.1347], ["O", 0.2916, 0.4321, 0.1545], ["O", 0.1368, 0.1553, 0.8274], ["Al", 0.0127, 0.8553, 0.0813], ["O", 0.2651, 0.7369, 0.858], ["O", 0.0345, 0.9449, 0.9515], ["O", 0.5592, 0.2021, 0.7529], ["Al", 0.7622, 0.246, 0.3019], ["Al", 0.6227, 0.8756, 0.3904], ["O", 0.3582, 0.2418, 0.7267], ["O", 0.9571, 0.163, 0.968], ["Al", 0.6929, 0.7729, 0.6369], ["Be", 0.2864, 0.6717, 0.7312], ["O", 0.5146, 0.3953, 0.5683], ["Be", 0.9748, 0.5941, 0.8393], ["O", 0.2325, 0.1276, 0.1715], ["Be", 0.0138, 0.984, 0.2799], ["O", 0.0013, 0.3043, 0.4819], ["Be", 0.5562, 0.7553, 0.8537], ["O", 0.0365, 0.4792, 0.8709], ["Al", 0.5174, 0.629, 0.3459], ["Al", 0.1653, 0.469, 0.7942], ["Al", 0.6289, 0.3451, 0.9485], ["O", 0.1197, 0.918, 0.721], ["O", 0.1882, 0.6292, 0.4797], ["O", 0.5801, 0.7198, 0.724], ["O", 0.8674, 0.6121, 0.3696], ["Be", 0.3135, 0.6499, 0.5183], ["O", 0.4566, 0.8587, 0.8089], ["O", 0.8442, 0.9198, 0.0377], ["O", 0.181, 0.594, 0.7062], ["O", 0.6982, 0.6978, 0.1022], ["Al", 0.8865, 0.3964, 0.8517], ["Al", 0.4727, 0.826, 0.6521], ["O", 0.3054, 0.8897, 0.2498], ["Al", 0.477, 0.2543, 0.63], ["Al", 0.4519, 0.2387, 0.8642], ["O", 0.5249, 0.7769, 0.3006], ["Al", 0.8466, 0.0199, 0.6701], ["O", 0.6835, 0.1923, 0.1844], ["O", 0.8806, 0.3644, 0.0115], ["Be", 0.8278, 0.6702, 0.1253], ["O", 0.8758, 0.1612, 0.3548], ["Be", 0.091, 0.6105, 0.6015], ["O", 0.1886, 0.2908, 0.3304], ["O", 0.4207, 0.5923, 0.4686], ["O", 0.9893, 0.5131, 0.6071], ["O", 0.8078, 0.3895, 0.2646], ["O", 0.5859, 0.8352, 0.5407], ["O", 0.7454, 0.7814, 0.3731], ["O", 0.6758, 0.2749, 0.4279], ["O", 0.7401, 0.3195, 0.8488], ["O", 0.6532, 0.8345, 0.9139], ["Al", 0.4309, 0.5211, 0.8514], ["Al", 0.8591, 0.0227, 0.4171], ["Al", 0.0129, 0.3596, 0.6181], ["O", 0.0038, 0.2885, 0.2161], ["Al", 0.1425, 0.6279, 0.33], ["Be", 0.2842, 0.8711, 0.5639], ["O", 0.039, 0.7391, 0.6013], ["Be", 0.0989, 0.7753, 0.4831], ["O", 0.3919, 0.9465, 0.5732], ["O", 0.9063, 0.9239, 0.3206], ["O", 0.5099, 0.1482, 0.5264], ["O", 0.6192, 0.9453, 0.1374], ["O", 0.5683, 0.2025, 0.9791], ["O", 0.6559, 0.4562, 0.0531], ["Al", 0.8968, 0.0249, 0.9342], ["Al", 0.2719, 0.3623, 0.0159], ["Al", 0.4254, 0.0404, 0.4507], ["Be", 0.2614, 0.1928, 0.2943]]}, "run_times": ["r²SCAN and HSE06 on the channel's crystal in our DFT code (8 atoms): 8 s on 16 vCPUs (Intel Xeon).", "melt and quench of the insulator on the channel with PET-MAD, 10 runs (300 atoms): 717 to 1,975 s each on 16 vCPUs (AMD EPYC, Intel Xeon).", "r²SCAN relaxation of the stack in our DFT code, 10 runs (396 atoms): 125 to 589 s each on 16 vCPUs (AMD EPYC, Intel Xeon).", "melt, quench and vibrations of the glass with PET-MAD, on its energy's gradient, 6 runs (134 atoms): 3,605 to 5,161 s each on 4 vCPUs (AMD EPYC).", "r²SCAN relaxation of the glass in our DFT code, 6 runs (134 atoms): 133 to 531 s each on 16 vCPUs (AMD EPYC, Intel Xeon).", "levels of the glass in our DFT code, once with HSE06 and twice with dielectric-dependent PBE0, 6 runs (134 atoms): 140 to 253 s each on 16 vCPUs (AMD EPYC)."]}